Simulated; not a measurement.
{"formula": "NiC6N2H4Br2", "space_group": "Pmc2_1", "property": "band gap and magnetic moments under pressure", "method": {"name": "r²SCAN+rVV10, from cells of slightly less and more volume with the shape and atoms relaxed, at 0 K", "program": "dft", "known_error": "In our tests of r²SCAN on nine mostly stiff crystals without moments, the gap's dE/d ln V was on average 1.0 eV from the measured one and its dE/dP 7 meV per GPa, though a soft crystal's error per GPa can be many times that, and those tests say nothing of a magnet's slopes."}, "notes": ["Its molecules, chains or layers are only weakly bound to one another, so the modulus, and any slope per GPa, is rough.", "The remaining notes are on the crystal's structure and ground state.", "Without a U, the gap in r²SCAN+rVV10 of a compound with moments on an open d shell can be several times too narrow.", "r²SCAN+rVV10 can choose the wrong magnetic order, or give one to a crystal that really has none."], "caution": "Some of these results are doubtful; see the notes after them.", "values": {"gap_slope_with_pressure_meV_per_GPa": -109, "gap_slope_with_log_volume_eV": 1.73, "least_direct_gap_slope_with_log_volume_eV": 1.0, "log_moment_slope_with_log_volume": 0.01, "hydrostatic_bulk_modulus_GPa": 15.8}, "structure": {"cell": {"a": 3.682, "b": 7.131, "c": 15.83}, "sites": [["Ni", "2a", 0, 0.101, 0], ["C", "2a", 0, 0.1426, 0.3364], ["C", "2a", 0, 0.1591, 0.1841], ["C", "2a", 0, 0.2517, 0.2617], ["C", "2a", 0, 0.4394, 0.1123], ["C", "2a", 0, 0.448, 0.2637], ["C", "2a", 0, 0.459, 0.6872], ["N", "2a", 0, 0.0492, 0.3958], ["N", "2a", 0, 0.2512, 0.1108], ["H", "2a", 0, 0.0078, 0.1807], ["H", "2a", 0, 0.3077, 0.684], ["H", "2a", 0, 0.4772, 0.8233], ["H", "2a", 0, 0.4906, 0.5517], ["Br", "2b", 0.5, 0.1172, 0.5569], ["Br", "2b", 0.5, 0.311, 0.9386]], "relaxed_in": "r²SCAN+rVV10", "starting_structure": "a measured one from the Crystallography Open Database"}, "ground_state": {"method": "r²SCAN+rVV10", "program": "dft", "energy_above_hull_meV_per_atom": 246, "band_gap_eV": 1.81, "magnetic_order": "ferromagnetic", "kind_of_order_is_decided_in_this_method": false}, "notes_on_the_results": {"notes": ["With 2% less and more volume (steps of 0.02 in ln V), and the shape and atoms relaxed, in the same magnetic order, the pressure changes by +0.34 and −0.29 GPa, which is a bulk modulus of 15.8 GPa. Each 1% of volume changes a by 0.29%, b by 0.71% and c by 0.00%.", "The r²SCAN+rVV10 gap changes by −36 meV when squeezed and by +33 meV when stretched, so dE/d ln V is 1.73 eV and dE/dP is −109.1 meV per GPa.", "The least direct gap changes by −23 meV when squeezed and by +17 meV when stretched, so its dE/d ln V is 1.00 eV and its dE/dP is −63.2 meV per GPa.", "The integral of the spin density's size, which is 0.15 μB per atom, changes by −0.01% when squeezed and by +0.02% when stretched, so d ln m/d ln V is 0.01. The net moment doesn't change.", "Its elastic constants didn't settle whether the structure is mechanically stable, and these results are for it with its symmetry kept.", "The remaining notes are on the crystal's structure and ground state.", "The magnetic order is undecided, since the lowest states are too close to rank with confidence."]}, "run_times": {"this_property": ["r²SCAN+rVV10 relaxation in a fixed cell, 8 runs (30 atoms, 100 k-points, spin-polarised): from 38 s (2 steps) to 94 s (6 steps) on 16 vCPUs (AMD EPYC), summing to 7.5 min.", "r²SCAN+rVV10 single point with band energies, 3 runs (30 atoms, 100 k-points, spin-polarised): from 29 s (bands at 39 k-points) to 35 s (bands at 38 k-points) on 16 vCPUs (AMD EPYC), summing to 96 s.", "Together these used 2.4 vCPU-hours."]}}